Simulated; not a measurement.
{"formula": "Ti3Ni4Bi2Sb2", "space_group": "I-42m", "property": "Seebeck coefficient against doping and temperature", "of": {"carriers": "electrons"}, "method": {"name": "Boltzmann equation at a constant relaxation time, on HSE06's bands with spin–orbit coupling, as our own script fitted them to its levels and r²SCAN's", "program": "The DFT code and BoltzTraP2 26.3.1", "known_error": "In our tests on 16 doped crystals with gaps under 1 eV in r²SCAN, it missed 66 measured coefficients by 20 μV/K in the median, and nine in ten by under 70."}, "notes": ["In an intermetallic compound of a transition metal, HSE06 can make the gap far too wide.", "Each mass is that of one parabolic band with as many electrons and the same conductivity or Seebeck coefficient. Those are of the electrons alone, and count the undoped crystal's own among them.", "The values without an axis are for grains of all orientations side by side.", "While one sign of carrier conducts, the coefficient depends on how the relaxation time changes with energy, and not on its length. The second set of values has scattering in proportion to the density of states, which in doped crystals missed measurements by more, nearly always falling short, and sometimes had the wrong sign.", "Doping only moves the Fermi level in the static crystal's bands, which is crude at 10²¹ per cm³. Phonon drag and polarons are left out, and whether the crystal can be so doped or so heated isn't calculated."], "caution": "Some of these results are doubtful; see the notes after them.", "structure": {"cell": {"a": 5.929, "c": 11.845}, "sites": [["Ti", "2a", 0, 0, 0], ["Ti", "4d", 0, 0.5, 0.25], ["Ni", "8i", 0.2351, 0.2351, 0.134], ["Bi", "4c", 0, 0.5, 0], ["Sb", "4e", 0, 0, 0.2635]], "relaxed_in": "r²SCAN", "starting_structure": "a calculated one from the Open Quantum Materials Database"}, "values": {"net_doping_per_cm3": [1e+18, 1e+19, 1e+20, 1e+21], "seebeck_coefficient_microvolt_per_K": {"300 K": [-540, -345, -171, -56], "600 K": [-527, -454, -265, -108], "900 K": [-96, -351, -320, -149]}, "seebeck_coefficient_with_scattering_by_density_of_states_microvolt_per_K": {"300 K": [-477, -281, -108, -18], "600 K": [-459, -377, -191, -48], "900 K": [-40, -271, -242, -80]}, "seebeck_coefficient_by_axis_microvolt_per_K": {"a": {"300 K": [-563, -367, -192, -67], "600 K": [-435, -479, -289, -125], "900 K": [55, -276, -343, -167]}, "c": {"300 K": [-527, -331, -157, -43], "600 K": [-616, -433, -243, -87], "900 K": [-432, -450, -296, -124]}}, "conductivity_over_relaxation_time_1e18_per_ohm_m_s": {"300 K": [0.031, 0.31, 3.1, 30], "600 K": [0.036, 0.3, 3.0, 28], "900 K": [0.27, 0.4, 2.8, 26]}, "conductivity_over_relaxation_time_by_axis_1e18_per_ohm_m_s": {"a": {"300 K": [0.017, 0.17, 1.9, 24], "600 K": [0.027, 0.21, 2.1, 24], "900 K": [0.28, 0.34, 2.2, 23]}, "c": {"300 K": [0.059, 0.58, 5.5, 40], "600 K": [0.055, 0.5, 4.8, 36], "900 K": [0.26, 0.51, 4.0, 32]}}, "undoped_seebeck_coefficient_microvolt_per_K": {"300 K": 71, "600 K": -10, "900 K": -50}, "undoped_seebeck_coefficient_with_scattering_by_density_of_states_microvolt_per_K": {"300 K": -140, "600 K": 7, "900 K": -1}, "undoped_seebeck_coefficient_by_axis_microvolt_per_K": {"a": {"300 K": 628, "600 K": 249, "900 K": 100}, "c": {"300 K": -1173, "600 K": -655, "900 K": -420}}, "undoped_conductivity_over_relaxation_time_1e18_per_ohm_m_s": {"300 K": 1.6e-05, "600 K": 0.02, "900 K": 0.27}, "undoped_conductivity_over_relaxation_time_by_axis_1e18_per_ohm_m_s": {"a": {"300 K": 1.6e-05, "600 K": 0.021, "900 K": 0.29}, "c": {"300 K": 1.5e-05, "600 K": 0.017, "900 K": 0.24}}, "undoped_carriers_of_each_sign_per_cm3": {"300 K": 240000000000000.0, "600 K": 3.2e+17, "900 K": 5.1e+18}, "fermi_level_above_the_conduction_band_bottom_eV": {"300 K": [-0.1, -0.04, 0.04, 0.21], "600 K": [-0.25, -0.13, 0.0, 0.19], "900 K": [-0.3, -0.24, -0.07, 0.16]}, "conductivity_mass_in_electron_masses": {"300 K": [0.91, 0.91, 0.91, 0.95], "600 K": [0.93, 0.93, 0.93, 1.0], "900 K": [0.99, 0.99, 1.0, 1.1]}, "seebeck_mass_in_electron_masses": {"300 K": [1.4, 1.5, 1.6, 1.9], "600 K": [1.7, 1.7, 1.8, 2.0], "900 K": [1.9, 1.9, 1.9, 2.0]}, "highest_power_factor_over_relaxation_time_1e10_W_per_m_K2_s": {"300 K": 11, "600 K": 33, "900 K": 58}, "doping_at_that_power_factor_per_cm3": {"300 K": 3e+20, "600 K": 8e+20, "900 K": 1e+21}, "seebeck_coefficient_at_that_power_factor_microvolt_per_K": {"300 K": -102, "600 K": -123, "900 K": -149}, "gap_of_these_bands_eV": 0.63}, "ground_state": {"method": "r²SCAN", "program": "dft", "energy_above_hull_meV_per_atom": 0, "magnetic_order": "none"}, "notes_on_the_results": {"notes": ["The bands are r²SCAN's, corrected by a fit to HSE06's own levels at 35 k-points. Near the edges the fit misses a point that is left out of it by about 5 meV, on average.", "The bands have a gap of 0.63 eV, against a gap of 0.57 eV in r²SCAN with spin–orbit coupling. HSE06 was made self-consistent on a thin k-mesh, which can widen a narrow gap by about 0.05 eV.", "Within 0.3 eV of their bottom, the conduction bands have minima at the zone-boundary point k = (0, 0, 1) (one valley) and at a point near k = (0.06, 0, 1) (one valley, shared by 2 bands, 0.06 eV higher). Here k is in the reciprocal axes of the conventional cell. Valleys with a barrier of under 15 meV between them count as one. Where two bands cross, the interpolation can make the crossing look like a valley.", "The sums count the calculated bands' states within 1.2 eV of the band edges, with BoltzTraP2's limit on the Fermi function's argument (fd._FD_XMAX) set to 60. For the second set, our script finds the mean squared velocity at each energy in bins of 0.005 meV, on up to eight randomly shifted k-meshes.", "BoltzTraP2 interpolated the bands from 215 k-points that symmetry leaves distinct, and misses further points near the edges by about 2 meV. As a check, the sums were repeated with those further points in the interpolation, with other random shifts. That changes the given tables of Seebeck coefficients and conductivities by 3% or less, with a coefficient's size taken as at least 86 μV/K and at most 500.", "The undoped crystal's own electrons and holes change the coefficient by 10 μV/K or more up to 10¹⁸ per cm³ at 600 K and up to 10¹⁹ at 900 K, and the second set's often at heavier doping and lower temperature too. Those values hang on the gap, and on giving electrons and holes the same relaxation time.", "The undoped values hang on the gap, and the coefficient above all on the assumption that electrons and holes have the same relaxation time. At 300 and 600 K the two sets disagree even in its sign, so the bands alone don't settle it. At 300 K they hold only for a perfect crystal, since a real one's defects can outnumber so few carriers.", "The highest power factor is sought among the dopings of 10¹⁷ to 10²¹ per cm³ that give the coefficient the carriers' own sign, and leave the Fermi level within 0.5 eV of the gap. At 900 K it is still rising at one of those limits.", "The remaining notes are on the crystal's structure and ground state.", "Without spin–orbit coupling, a narrow gap in r²SCAN of a compound of Sb, Te, Hg or Tl can be too wide as well as too narrow."]}, "run_times": {"this_property": ["r²SCAN+SOC single point with band energies, 7 runs (11 atoms, 5×5×5 k-mesh): from 26 s (bands at 27 k-points) to 59 s (bands at 22 k-points) on 16 vCPUs, summing to 4.5 min.", "Gaussian-process model of a hybrid's correction to the bands, 3 runs: 2 to 3 s each on 4 vCPUs (Intel Xeon), summing to 7 s.", "HSE06+SOC single point with band energies, 2 runs (11 atoms, 16 k-points, light settings): 3.1 min (bands at 12 k-points) and 3.9 min (bands at 18 k-points) on 16 vCPUs.", "BoltzTraP2, band interpolation and Boltzmann transport, 2 runs (11 atoms, 22 bands): 20 s (215 irreducible k-points) and 21 s (255 irreducible k-points) on 4 vCPUs (Intel Xeon).", "BoltzTraP2, band interpolation and search for valleys (11 atoms, 22 bands, 215 irreducible k-points): 3 s on 4 vCPUs (Intel Xeon).", "Together these used 3.1 vCPU-hours."]}}